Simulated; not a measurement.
{"formula": "MgBe2S3", "space_group": "Cc", "property": "point defect", "of": {"defect": "Mg on Be's site", "site": ["Be", "4a", 0.4956, 0.243, 0.9931]}, "method": {"name": "r²SCAN supercell at one k-point, searched from several starting structures in PBEsol, corrected for its size, and set against HSE06's band edges", "program": "VASP 6.6.1, with our DFT code for the band edges and the permittivity, and pydefect 0.10.1 for the correction", "known_error": "This sort of defect wasn't checked systematically, but donors' levels deeper than 0.1 eV were 0.4 eV from measured ones on average, and anion vacancies' 0.6 eV, and localised holes were up to 0.8 eV too deep; formation energies were 0.5 eV off for Schottky and Frenkel pairs, nearly all in halides, and a like calculation of neutral oxygen vacancies was 0.8 eV off."}, "notes": ["The remaining notes are on the crystal's structure and ground state.", "The gap in r²SCAN is typically 20 to 30% too narrow, by our tests."], "caution": "Some of these results are doubtful; see the notes after them.", "values": {"host_band_gap_eV": 4.12, "stable_charges": [1, 0], "transition_levels": [{"charges": "+1/0", "above_valence_band_eV": 0.07, "below_conduction_band_eV": 4.04}], "formation_energy_with_fermi_level_at_valence_band_top_eV": {"+1": 0.21, "0": 0.29, "-1": 4.96, "-2": 9.51}, "formation_energy_with_fermi_level_in_mid_gap_eV": 0.29, "growth_for_these_energies": {"favours_the_defect": "most", "chemical_potentials_from_elements_at_0_K_eV": {"Mg": -0.91, "Be": 0.0}, "in_equilibrium_with": ["the phases into which the crystal would decompose, in its place", "solid BeS from the Materials Project", "solid MgS from the Materials Project"]}, "unpaired_electrons": {"+1": 1, "0": 0}}, "structure": {"cell": {"a": 6.264, "b": 10.977, "c": 6.203, "beta": 108.31}, "sites": [["Mg", "4a", 0, 0.0883, 0], ["Be", "4a", 0.0028, 0.4168, 0.994], ["Be", "4a", 0.4956, 0.243, 0.9931], ["S", "4a", 0.3538, 0.3978, 0.0944], ["S", "4a", 0.3583, 0.2302, 0.627], ["S", "4a", 0.4072, 0.0803, 0.1303]], "relaxed_in": "r²SCAN", "starting_structure": "a calculated one from the Alexandria database"}, "ground_state": {"method": "r²SCAN", "program": "our DFT code", "energy_above_hull_meV_per_atom": 66, "magnetic_order": "none"}, "notes_on_the_results": {"notes": ["Charges from +2 to −2 were calculated, in a supercell of 48 atoms whose images lie 9.5 Å apart. There, at one mean-value k-point, away from Γ, VASP relaxed 19 defect structures with PBEsol, and then, with r²SCAN, the best at each charge that the defect held. A relaxation stops, often at its first step in the second functional, once it is predicted to gain under 4 meV more in the first or 8 meV in the second, and that gain is counted. One that runs out of steps may have up to 50 meV left. The size correction (after Kumagai and Oba) uses a static permittivity of 7.2 to 7.5 by axis. Of two sites it is on the one that is lowest at a charge of 0, by 0.17 eV in PBEsol. Its other charges were started only there, and on another site its levels may differ.", "Aligned by the mean electrostatic potential, HSE06's valence-band top lies 0.44 eV below r²SCAN's, and its conduction-band bottom 0.06 eV above r²SCAN's, whose gap is 3.61 eV with the supercell's settings. Unless it is said below, a deep level stays put while those edges move, so its depth changes by that edge's shift.", "At the level (+1/0) the hole is localised on a pair of S that were 3.62 Å apart, though it is at the point of spreading. Its energy is taken from the orbital that it empties, in the distorted cell with that orbital filled, since r²SCAN would spread it out, and moves with the valence-band top from r²SCAN to HSE06.", "At a charge of 0, it has 4 S at 2.34 to 2.38 Å, where Be had 4 S at 2.10 to 2.18 Å. At a charge of +1 the defect has the localised hole. It is shared by two S, which close from 3.62 to 3.25 Å and hold 33% and 28% of its orbital.", "These energies put the crystal 66 meV per atom above its competing phases of other formulas, so it is taken as level with them, which narrows the chemical potentials' range or fixes them.", "These further numbers aren't settled. The distortion that traps the hole costs 0.52 eV, so that its light would peak at 3.53 eV.", "With the Fermi level at the valence-band top, the formation energy is 1.36 eV at a charge of +2. By these runs that charge is never stable, and in a larger cell the defect may not keep it.", "No growth is in equilibrium with so unstable a crystal. Its own atoms' chemical potentials are on average 0.07 eV higher than those that are used, and one element's may be many times that, which would shift the formation energies, but not the levels.", "The level (+1/0) lies so near the valence-band top that the charge +1 may not be stable. An electron that might trap itself beside it wasn't sought. Only the nearest neighbours are listed, so longer bonds may be left out. HSE06 often makes so wide a gap too narrow, by a few tenths of an eV or, in the widest, by over 2 eV, so levels may lie further from one edge or both than is given, and one just inside the true gap may be missed. The edges' error also passes into the formation energies of charged states, and of those with a shallow or localised carrier."]}, "run_times": {"this_property": ["Our DFT code, r²SCAN single point (12 atoms, 60 k-points): 6 s on 4 vCPUs (AMD EPYC).", "Our DFT code, HSE06 single point with band energies (12 atoms, 3×3×3 k-mesh, bands at 2 k-points): 29 s on 16 vCPUs (AMD EPYC).", "Our DFT code, r²SCAN single point with band energies (12 atoms, 108 k-points, bands at 4 k-points): 7 s on 16 vCPUs (Intel Xeon).", "Our DFT code, r²SCAN DFPT Γ-point phonons, permittivity and Born charges with their ground state (12 atoms, 60 k-points, further k-points of its own for the field's response): 31 s on 16 vCPUs (Intel Xeon).", "pydefect, finite-size charge corrections, 23 runs: 2 to 3 s each on 4 vCPUs (Intel Xeon), summing to 47 s.", "Its runs, timed or not, include those on the perfect crystal, and any on an element, but not those behind its hull of competing phases."]}}